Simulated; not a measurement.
{"formula": "Ti2Fe2Ir2ZnAl", "space_group": "P-4m2", "property": "relaxed structure and formation energy", "method": {"name": "r²SCAN", "program": "dft", "known_error": "On magnetic metals in our tests, it missed measured formation enthalpies by 0.08 eV per atom and volumes by 2% on average. Its competing phases and elements may have used any of our builds. Put on one zero, their energies agreed within 0.13 meV per atom in nine of ten, but about one magnetic run in fifty ended in another state."}, "notes": ["A learned potential took the relaxation's first steps, and DFT finished it. No distortion of lower symmetry was looked for, except any that an order of spins or orbitals brings, so the crystal may be unstable against one.", "The values with spin–orbit coupling rest on a further run, with no atom moved and the spins started along c. All the others leave it out.", "The hull is built from a list of measured and predicted phases of these elements, in the same method. Most of those were relaxed by a learned potential and then loosely by DFT, which in a few left the potential's cell as it was.", "In our tests the cohesive energies of 22 transition metals missed by 0.4 eV per atom on average, and a compound carries its elements' errors in proportion.", "The states at the Fermi level are averaged over about 0.1 eV.", "A label such as Ti1 counts that element's sites, in the structure's order.", "Our list of phases has no other structure of this formula, so none was compared.", "r²SCAN puts the magnetic metals Cr, Fe and Co too low in energy beside many of their compounds, so one that has been made can seem unstable, most of all where that element is among its competing phases. In our tests, the formation energies of CoSb, Co₂P, Zr₂Co, HfCo₂, FeGe, FeSi and Cr₃Si lay about 0.1 to 0.2 eV per atom above measured ones, but those of Pt's alloys with Cr or Fe (CrPt₃, FePt, FePt₃ and Fe₃Pt) lay about as far below.", "r²SCAN can give a metal moments that are too large, or that the real one lacks, and can choose the wrong order."], "caution": "Some of these results are doubtful; see the notes after them.", "values": {"formation_energy_eV_per_atom": -0.581, "energy_above_hull_meV_per_atom": 79, "cohesive_energy_eV_per_atom": 5.33, "band_gap_eV": 0.0, "states_at_fermi_level_per_eV_per_atom": 0.25, "unenhanced_sommerfeld_coefficient_mJ_per_K2_per_mol_of_atoms": 0.59, "density_g_per_cm3": 10.59, "volume_Å3_per_atom": 13.41, "magnetic_order": "ferrimagnetic", "kind_of_order_is_decided_in_this_method": true, "net_moment_μB_per_formula_unit": 1.32, "formation_energy_with_spin_orbit_eV_per_atom": -0.576, "band_gap_with_spin_orbit_eV": 0.0, "states_at_fermi_level_with_spin_orbit_per_eV_per_atom": 0.24, "dimensions_of_bonding": 3, "is_polar": false, "nearest_neighbours_Å": {"Ir–Al": 2.57, "Ti–Ir": 2.57, "Fe–Zn": 2.59, "Ti–Fe": 2.59}, "neighbours": {"Ti1": "4 Fe at 2.59 Å, 4 Ir at 2.61 Å, 2 Al at 2.96 Å and 4 Zn at 3.01 Å", "Ti2": "4 Ir at 2.57 Å, 4 Fe at 2.60 Å, 2 Zn at 2.96 Å and 4 Al at 3.01 Å", "Fe": "4 Ti (2 at 2.59 and 2 at 2.60 Å), 2 Zn at 2.59 Å, 2 Al at 2.60 Å and 6 Ir (1 at 2.93, 1 at 2.99 and 4 at 3.01 Å)", "Ir": "4 Ti (2 at 2.57 and 2 at 2.61 Å), 2 Al at 2.57 Å, 2 Zn at 2.61 Å and 6 Fe (1 at 2.93, 1 at 2.99 and 4 at 3.01 Å)", "Zn": "4 Fe at 2.59 Å, 4 Ir at 2.61 Å and 6 Ti (2 at 2.96 and 4 at 3.01 Å)", "Al": "4 Ir at 2.57 Å, 4 Fe at 2.60 Å and 6 Ti (2 at 2.96 and 4 at 3.01 Å)"}, "lowest_mixture_of_other_formulas": [{"formula": "TiFeIrAl", "space_group": "F-43m", "share_of_atoms": 0.5, "formation_energy_eV_per_atom": -0.789, "structure_is_from": "Alexandria"}, {"formula": "TiIrZn", "space_group": "P-3m1", "share_of_atoms": 0.375, "formation_energy_eV_per_atom": -0.708, "structure_is_from": "OQMD"}, {"formula": "Fe", "share_of_atoms": 0.125}], "energy_above_that_mixture_meV_per_atom": 79}, "structure": {"cell": {"a": 4.256, "c": 5.922}, "sites": [["Ti", "1a", 0, 0, 0], ["Ti", "1c", 0.5, 0.5, 0.5], ["Fe", "2g", 0, 0.5, 0.2487], ["Ir", "2g", 0, 0.5, 0.7434], ["Zn", "1b", 0.5, 0.5, 0], ["Al", "1d", 0, 0, 0.5]], "relaxed_in": "r²SCAN", "before_relaxation": {"source": "a calculated one from the Open Quantum Materials Database", "space_group": "P-4m2", "cell": {"a": 4.233, "c": 5.978}, "sites": [["Ti", "1a", 0, 0, 0], ["Ti", "1c", 0.5, 0.5, 0.5], ["Fe", "2g", 0, 0.5, 0.2511], ["Ir", "2g", 0, 0.5, 0.7443], ["Zn", "1b", 0.5, 0.5, 0], ["Al", "1d", 0, 0, 0.5]]}}, "notes_on_the_results": {"notes": ["The formation energy is relative to ω-Ti (lower in r²SCAN than its usual form), ferromagnetic bcc Fe, fcc Ir, hcp Zn and fcc Al.", "In its magnetic order, a distortion shifts atoms by up to 0.07 Å, which is averaged out in the structure that is given.", "Its electrons could fill whole bands, but these overlap the next by at least 0.88 eV."]}, "run_times": {"relaxation_and_ground_state": ["The learned potential PET-OMat, first guess at the structure, which DFT may not use (8 atoms): 12 s on 4 vCPUs (AMD EPYC).", "r²SCAN single point, 2 runs (8 atoms, spin-polarised): 40 s (256 k-points, light settings) and 41 s (96 k-points) on 4 vCPUs (AMD EPYC).", "r²SCAN relaxation, 7 runs (spin-polarised): from 18 s (8 atoms, 294 k-points, 6 steps) to 2.3 min (32 atoms, 5×5×5 k-mesh, 6 steps) on 16 vCPUs (AMD EPYC), summing to 5.8 min.", "r²SCAN single point, 13 runs: from 11 s (8 atoms, 294 k-points, light settings) to 57 s (16 atoms, 144 k-points, spin-polarised, light settings) on 4 vCPUs (AMD EPYC), summing to 6.8 min.", "r²SCAN single point, 11 runs (spin-polarised): from 18 s (16 atoms, 128 k-points, light settings) to 1.9 min (32 atoms, 6×6×6 k-mesh) on 16 vCPUs (AMD EPYC), summing to 7.5 min.", "r²SCAN single point with band energies (16 atoms, 432 k-points, bands at 185 k-points, spin-polarised): 84 s on 16 vCPUs (AMD EPYC).", "r²SCAN single point with density of states (16 atoms, 5×5×5 k-mesh, 10×10×10 k-mesh for the density of states, spin-polarised): 43 s on 16 vCPUs (AMD EPYC).", "r²SCAN+SOC single point with density of states (16 atoms, 5×5×5 k-mesh, 10×10×10 k-mesh for the density of states): 2.8 min on 16 vCPUs (AMD EPYC).", "Together these used 5.4 vCPU-hours."]}}